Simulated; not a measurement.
{"formula": "TiPt3", "space_group": "Pm-3m", "property": "dilute substitutional solute", "of": {"solute": "Y"}, "method": {"name": "r²SCAN supercell, relaxed in a fixed cell and corrected for its strain", "program": "dft", "known_error": "In pure non-magnetic metals, plain r²SCAN missed 22 measured heats of solution by 0.13 eV on average and up to 0.5, 32 changes of volume by 0.6 Å³ and up to 3.8, with transition metals' the worst, and 18 bindings with a vacancy by 0.07 eV and up to 0.2, and all three heats at saturation were 0.3 to 0.7 eV too high; no compound was checked."}, "notes": ["One atom of Y took the place of one of Ti or Pt in a supercell of 48 atoms that repeats every 9.6 Å, and the atoms were relaxed in the fixed cell. Each of two unlike sites was calculated.", "The values leave out spin–orbit coupling."], "values": {"replaces": "Ti", "heat_of_solution_from_its_element_eV": -3.88, "chemical_potential_of_the_replaced_atom_for_that_heat_from_its_element_eV": -3.2, "heat_of_solution_at_saturation_eV": 0.07, "change_of_volume_Å3_per_solute_atom": 8.2, "strongest_binding_with_a_neighbouring_vacancy_that_is_not_rare_at_that_chemical_potential_eV": null}, "structure": {"cell": {"a": 3.921}, "sites": [["Ti", "1a", 0, 0, 0], ["Pt", "3c", 0, 0.5, 0.5]], "relaxed_in": "r²SCAN", "starting_structure": "a measured one from the Crystallography Open Database"}, "ground_state": {"method": "r²SCAN", "program": "dft", "energy_above_hull_meV_per_atom": 0, "magnetic_order": "none"}, "notes_on_the_results": {"notes": ["With a vacancy of Ti at 3.92 Å, a check fails. It seems to shift the Fermi level of so small a supercell, which can make its energy far too high. So any figure below for the binding energy is only as calculated, and doesn't count as a value.", "Its heat of solution on Ti is −3.88 eV, counted from hcp Y (space group P6_3/mmc, ferromagnetic in r²SCAN, unlike the real metal; the moments lower that metal by about 40 meV per Y atom), so dissolving it gives off heat. That is for the growth of the host that favours the solute most, with a chemical potential, counted from the element at 0 K, of −3.20 eV for Ti, in equilibrium with solid TiPt₅ from Alexandria. The heat would be 0.51 eV on Pt, in the growth that favours each. So those differences needn't be site preferences. The Y prefers the site of Ti to that of Pt by 4.94 eV where the host is grown poorest in Ti, and the site of Ti to that of Pt by 2.74 eV where it is poorest in Pt. At saturation the heat on Ti is 0.07 eV, with chemical potentials, counted from the elements at 0 K, of −2.29 eV for Y and −1.55 eV for Ti, in equilibrium with solid YTi₂Pt₉ from Alexandria. That heat depends on how stable solid YTi₂Pt₉ really is, for which only a predicted structure was used. The higher the heat at saturation, the less dissolves.", "With the Y on Ti, relaxing moves the nearest atoms: 12 Pt by 0.08 Å outwards. The Y stays on the site, and as nearest neighbours has 12 Pt at 2.85 Å. By the cell's stress and the host's bulk modulus, each atom of Y would swell the crystal by 8.2 Å³, or 54% of a mean atom's volume. For the fixed cell's strain, 0.05 eV has been taken off its energy there. This state has no moments, and no run started with one on the solute.", "On Pt the Y would change the volume by +10.6 Å³, and has 8 Pt at 2.81 Å and 4 Ti at 2.93 Å.", "Its binding energy with a vacancy of Ti at 3.92 Å is −0.39 eV, so they repel. There the Y, which is on Ti, moves 0.02 Å towards the empty site. With other neighbours it is 0.14 eV for Pt at 2.77 Å. Each is counted from the solute and the vacancy in cells of their own, with every cell corrected for its strain. A lone vacancy takes −0.57 eV on Ti and 1.74 eV on Pt, in the growth for which the heat of solution is given. A kind that takes over 0.3 eV more than the cheapest is rare, and its binding doesn't count.", "No site between the atoms was calculated. Each cell was relaxed again after the Y, or a lone vacancy's neighbour, had been pushed 0.3 Å off its place, so that no symmetry could hold it. That gained no more than 0.02 eV. A lower form may still have been missed. Zero-point motion and the entropy of vibrations are left out."]}, "run_times": {"this_property": ["Choice of a supercell: 4 s on 16 vCPUs (AMD EPYC).", "r²SCAN single point (4 atoms, 2,592 k-points): 34 s on 4 vCPUs (Intel Xeon Platinum 8259CL).", "r²SCAN single point, 2 runs (4 atoms, 2,592 k-points): 26 to 60 s each on 4 vCPUs (Intel Xeon).", "r²SCAN single point, 12 runs: from 36 s (47 atoms, 3×3×3 k-mesh, spin-polarised) to 6.3 min (48 atoms, 6×6×6 k-mesh, spin-polarised) on 16 vCPUs (AMD EPYC), summing to 26 min.", "r²SCAN relaxation in a fixed cell, 19 runs (3×3×3 k-mesh): from 21 s (48 atoms, 4 steps) to 3.3 min (48 atoms, spin-polarised, 6 steps) on 16 vCPUs (AMD EPYC), summing to 20 min.", "Together these used 13 vCPU-hours.", "Its runs, timed or not, include those on the perfect crystal, but not any shared ones behind its elements' energies and its competing phases."]}}